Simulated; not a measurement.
{"formula": "K3Na3PuI8", "space_group": "R-3m", "property": "magnetic ground state among collinear orders", "method": {"name": "r²SCAN+U (U = 1 eV on Pu)", "program": "dft", "known_error": "Our tests don't give its error for the magnetic order of a compound of Np or Pu, and it can choose the wrong order, or give one to a crystal that really has none."}, "notes": ["The moments are spins alone, and a site's is that within a sphere whose radius is about 0.4 of its atom's shortest bond.", "The values with spin–orbit coupling rest on a further run, with no atom moved and the spins started along c. All the others leave it out. A small change in an actinide's spin doesn't show that the coupling matters little.", "In our tests, r²SCAN+U put plutonium's dihalides, Pu₂Cl₅ and Pu₂Br₅ 40 to 110 meV per atom below mixtures of the metal and the trihalide. That is doubtful, since a study of the phase diagram of Pu and PuCl₃ found no lower chloride (Los Alamos report LADC-5728).", "The moments on plutonium are the spins alone, without the orbital moment, which opposes the spin and is usually as large or larger. The real moments on plutonium, and their order, may be quite different, or they may vanish. With five 5f electrons plutonium's real moment is about 1 μB at most, and with six it is zero, so a larger spin here doesn't mean a larger real moment.", "The ground state's two gaps alone don't show whether spin–orbit coupling has inverted the bands.", "With spin–orbit coupling a gap in r²SCAN+U is usually too narrow, unless the bands are inverted, so it needn't be nearer the real one than the gap without."], "caution": "Some of these results are doubtful; see the notes after them.", "structure": {"cell": {"a": 9.419, "c": 24.256}, "sites": [["K", "9d", 0.5, 0, 0.5], ["Na", "9e", 0.5, 0, 0], ["Pu", "3a", 0, 0, 0], ["I", "6c", 0, 0, 0.2584], ["I", "18h", 0.1665, 0.8335, 0.0749]], "relaxed_in": "r²SCAN+U (U = 1 eV on Pu)", "starting_structure": "a calculated one from the Alexandria database"}, "values": {"magnetic_order": "ferromagnetic", "kind_of_order_is_decided_in_this_method": false, "net_moment_μB_per_formula_unit": 6.0, "magnetisation_T": 0.11, "site_moments_μB": {"Pu": 5.7}, "with_spin_orbit": {"sizes_of_spin_moments_μB": {"Pu": 5.54}, "net_spin_moment_μB_per_formula_unit": 5.87}, "without_it_on_the_same_k_points": {"sizes_of_spin_moments_μB": {"Pu": 5.7}, "net_spin_moment_μB_per_formula_unit": 6.0}, "list_of_orders": [{"order": "parallel spins", "energy_meV_per_magnetic_atom": 0}, {"order": "spins opposed in none of the Pu–Pu pairs at 9.41 Å and all at 9.73 Å", "energy_meV_per_magnetic_atom": 0.2}, {"order": "spins opposed in all of the Pu–Pu pairs at 9.41 Å and all at 9.73 Å", "energy_meV_per_magnetic_atom": 0.2}, {"order": "spins opposed in half of the Pu–Pu pairs at 9.41 Å and none at 9.73 Å", "energy_meV_per_magnetic_atom": 0.2}]}, "ground_state": {"method": "r²SCAN+U", "program": "dft", "energy_above_hull_meV_per_atom": 11}, "notes_on_the_results": {"notes": ["By their coarse meshes of k-points, the list's energies can be several meV off.", "The magnetic order is undecided, since the lowest states are too close to rank with confidence. One of them has opposed spins and no net moment, and the values are for another. The spins lie 9.4 Å or more apart and hardly couple, so they would be paramagnetic at all but the lowest temperatures.", "This is the lowest state found from six collinear starts. The list's distances and energies, per Pu, are from rougher runs with fewer k-points, on the structure relaxed from parallel spins. With the full k-points, and relaxed only where that promised a gain, the best other state lies 0.1 meV per Pu higher. The gap depends on the order: in r²SCAN+U and on the same k-points, another state, with opposed spins and no net moment, has a gap that is 0.06 eV wider. The list leaves out further states, from +0.3 up.", "The electrons with a U may settle in several states, and this is the lowest that a search found in this cell. The orbitals with a U have less symmetry than the starting structure, and the atoms were free to follow. A run that starts from free atoms' orbitals, with high parallel spins, ends instead in a metal. That lies 28 meV per atom above the lowest state that a search of the orbitals finds, with both on a starting guess that a learned potential had relaxed and DFT hadn't."]}}